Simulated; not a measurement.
{"formula": "Ca3In3SnBi2", "space_group": "P-62m", "property": "Mössbauer parameters", "of": {"nucleus": "119Sn"}, "method": {"name": "r²SCAN+rVV10", "program": "dft", "known_error": "In our tests its isomer shifts missed 27 measured ones by 0.12 mm/s on average, and its splittings were typically a quarter off, and too large for tin(II)."}, "notes": ["The parameters are for atoms at rest. Velocities are for the γ ray of 23.87 keV. The splitting has the sign of eQVzz, for the excited level's tabulated quadrupole moment Q of −132 mb (Stone, IAEA, INDC(NDS)-0833, 2021).", "The isomer shift is against CaSnO₃ or SnO₂, from the density at the nucleus by a straight line that is fitted to the measured shifts of 27 sites. How well it ranks similar crystals hasn't been tested.", "Spin–orbit coupling is left out, which can move the gradients at and beside In, Sn and Bi. In our tests it moved some heavy elements' by next to nothing, and Bi's in Bi₂Se₃ by over half."], "structure": {"cell": {"a": 8.259, "c": 4.524}, "sites": [["Ca", "3f", 0.3976, 0, 0], ["In", "3g", 0.7535, 0, 0.5], ["Sn", "1a", 0, 0, 0], ["Bi", "2d", "1/3", "2/3", 0.5]], "relaxed_in": "r²SCAN+rVV10", "starting_structure": "a calculated one from the Alexandria database"}, "values": {"sites": {"Sn": {"isomer_shift_mm_per_s": 2.24, "quadrupole_splitting_mm_per_s": -0.5, "Vzz_1e21_V_per_m2": 6.07, "asymmetry": 0, "Vzz_axis": "along c"}}}, "ground_state": {"method": "r²SCAN+rVV10", "program": "dft", "energy_above_hull_meV_per_atom": 101, "magnetic_order": "none"}, "notes_on_the_results": {"notes": ["By Löwdin's projections, Sn's valence shell holds 1.35 s and 2.77 p electrons, of which the p orbital along the axis of Vzz holds 0.83 electrons, and the two across it 0.97 each on average. These counts move charge from anions to cations, so they compare only between sites with like neighbours, and to about 0.03 electron. In our tests an imbalance of under 0.2 electron followed the gradient poorly. In a few test crystals an s electron was worth about +3.6 mm/s of shift, and a p electron −0.4."]}, "run_times": {"this_property": ["r²SCAN+rVV10 single point with electric field gradients, 2 runs (9 atoms): 21 s (896 k-points) and 24 s (1,800 k-points) on 16 vCPUs (AMD EPYC).", "r²SCAN+rVV10 single point (9 atoms, 396 k-points): 41 s on 4 vCPUs (AMD EPYC).", "Together these used 15 vCPU-minutes."]}}